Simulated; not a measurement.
{"formula": "PtAuTe4", "space_group": "C2/m", "property": "plasma frequency and Fermi velocity", "method": {"name": "r²SCAN+rVV10", "program": "The DFT code and BoltzTraP2 26.3.1", "known_error": "In our tests on 28 metals, its plasma frequencies missed the measured ones by 13% in the median and were mostly too high, most of all in the magnets Fe and FeSn, at 1.7 and 2.6 times the measured."}, "notes": ["BoltzTraP2 interpolated the bands from 2886 irreducible k-points. The sums over the Fermi surface are at 300 K, without spin–orbit coupling. The plasma frequency is Drude's, unscreened. All electrons are taken to have one mean free path λ, which isn't calculated. Correlations that make electrons heavier are left out."], "values": {"plasma_frequency_eV": 4.73, "rms_fermi_velocity_1e5_m_per_s": 7.83, "resistivity_times_mean_free_path_1e-16_ohm_m2": 18.5, "lowest_plasma_frequency_eV": 3.43, "highest_plasma_frequency_eV": 5.56, "resistivity_times_mean_free_path_along_best_axis_1e-16_ohm_m2": 14.1, "resistivity_times_mean_free_path_along_worst_axis_1e-16_ohm_m2": 28.5}, "structure": {"cell": {"a": 12.623, "b": 4.083, "c": 7.145, "beta": 123.81}, "sites": [["Pt", "2a", 0, 0, 0], ["Au", "2d", 0, 0.5, 0.5], ["Te", "4i", 0.1455, 0, 0.8308], ["Te", "4i", 0.3725, 0, 0.709]], "relaxed_in": "r²SCAN+rVV10", "starting_structure": "a calculated one from the Alexandria database"}, "ground_state": {"method": "r²SCAN+rVV10", "program": "dft", "energy_above_hull_meV_per_atom": 9, "magnetic_order": "none"}, "notes_on_the_results": {"notes": ["The plasma frequency is 5.56 eV at 21° from the normal to the ab plane, 4.93 along b and 3.43 along [10−1], with a root mean square of 4.73. On their own k-mesh, these sums have 0.36 states per eV and atom at the Fermi level.", "The resistivity times λ is 14.1 × 10⁻¹⁶ Ω m² at 20° from the normal to the ab plane, 17.7 along b and 28.5 at 20° from a, with a harmonic mean of 18.5."]}, "run_times": {"this_property": ["r²SCAN+rVV10 single point with band energies, 8 runs (6 atoms, 288 k-points): from 9 s (bands at 152 k-points) to 24 s (bands at 1,443 k-points) on 16 vCPUs (AMD EPYC), summing to 2.1 min.", "BoltzTraP2, band interpolation and Boltzmann transport, 4 runs (6 atoms, 4 bands): from 9 s (152 irreducible k-points) to 57 s (2,886 irreducible k-points) on 4 vCPUs (AMD EPYC), summing to 87 s.", "Together these used 40 vCPU-minutes."]}}